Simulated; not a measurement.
{"formula": "Ba2ScTaSe6", "space_group": "Fm-3m", "property": "band gap under pressure", "method": {"name": "r²SCAN+rVV10, from cells of slightly less and more volume with the shape and atoms relaxed, at 0 K", "program": "dft", "known_error": "In our tests of r²SCAN on nine mostly stiff crystals without moments, the gap's dE/d ln V was on average 1.0 eV from the measured one and its dE/dP 7 meV per GPa, though a soft crystal's error per GPa can be many times that."}, "notes": ["The remaining notes are on the crystal's structure and ground state.", "With spin–orbit coupling a gap in r²SCAN+rVV10 is usually too narrow, so it needn't be nearer the real one than the gap without."], "caution": "Some of these results are doubtful; see the notes after them.", "values": {"gap_slope_with_pressure_meV_per_GPa": -25.4, "gap_slope_with_log_volume_eV": 1.68, "least_direct_gap_slope_with_log_volume_eV": 1.68, "hydrostatic_bulk_modulus_GPa": 66.2}, "structure": {"cell": {"a": 10.294}, "sites": [["Ba", "8c", 0.25, 0.25, 0.25], ["Sc", "4a", 0, 0, 0], ["Ta", "4b", 0.5, 0.5, 0.5], ["Se", "24e", 0.2539, 0, 0]], "relaxed_in": "r²SCAN+rVV10", "starting_structure": "a calculated one from the Open Quantum Materials Database"}, "ground_state": {"method": "r²SCAN+rVV10", "program": "dft", "energy_above_hull_meV_per_atom": 86, "band_gap_eV": 0.14, "band_gap_with_spin_orbit_eV": 0.0, "magnetic_order": "none"}, "notes_on_the_results": {"notes": ["With 1% less and more volume (steps of 0.01 in ln V), and the shape and atoms relaxed, the pressure changes by +0.67 and −0.65 GPa, which is a bulk modulus of 66.2 GPa.", "The r²SCAN+rVV10 gap changes by −17 meV when squeezed and by +17 meV when stretched, so dE/d ln V is 1.68 eV and dE/dP is −25.4 meV per GPa.", "The gap stays direct, so the least direct gap has nearly the same slope.", "Spin–orbit coupling closes the gap in r²SCAN+rVV10, so these values, which leave it out, may be far off.", "The remaining notes are on the crystal's structure and ground state.", "In r²SCAN+rVV10, a gap as narrow as this crystal's is often half the real one, or less."]}, "run_times": {"this_property": ["r²SCAN+rVV10 relaxation in a fixed cell, 3 runs (10 atoms, 5×5×5 k-mesh): from 14 s (1 step) to 28 s (3 steps) on 4 vCPUs (Intel Xeon), summing to 64 s.", "r²SCAN+rVV10 single point with band energies, 2 runs (10 atoms, 5×5×5 k-mesh, bands at 32 k-points): 19 to 20 s each on 4 vCPUs (Intel Xeon).", "Together these used 6.9 vCPU-minutes."]}}